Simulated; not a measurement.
{"series": "A free film of a compound in the phase polar orthorhombic (Pca2₁) with (111) faces, 5 layers of cations thick, at its crystal's own lattice, with 1 × (O added as a peroxide) on each face of the cell", "what_changes": "the compound", "about": "These values are gathered from the members' own records, and the series may have further members that aren't given here. A pair of members is compared in the methods that have both. The methods disagree on it if two put it in opposite orders, each by more than any stated margin, and it's otherwise too close to tell if one is within that margin. Signs are counted likewise. A percentage is null where the mean size is within the margin. Agreement between methods doesn't show that they're right.", "quantities": [{"quantity": "the film's energy over the compound's usual crystal, against free O2 at 0 K, in meV per cation", "methods_and_checks": ["Single points, in VASP unless another code is named, on r²SCAN+rVV10 structures that the learned potential PET-MAD searched, at 0 K with static nuclei. One-shot HSE06 is HSE06's energy and levels on r²SCAN+rVV10's orbitals, without self-consistency. It hasn't been checked against measurements. A search with twice the effort, from another seed, found a lower form, by over 0.02 J/m², in 3 of 34 films with an ending or moved ions that keep their phase. The largest gain was 0.09 J/m², or 8% of their mean surface energy. The records give the forms so found, but a film with no such start may have missed as much."], "members": [{"member": "HfO2", "note": "Its faces have over 11 μC/cm² of uncancelled charge.", "r²SCAN+rVV10": 547.2, "r²SCAN": 501.1, "PBEsol": 465.5, "LDA": 493.8, "one-shot HSE06": 484.9}, {"member": "ZrO2", "note": "A film that we count as having left this phase is 0.07 J/m² lower in r²SCAN+rVV10. Its faces have over 11 μC/cm² of uncancelled charge.", "r²SCAN+rVV10": 497.8, "r²SCAN": 454.8, "PBEsol": 430.3, "LDA": 457.0, "one-shot HSE06": 454.0}, {"member": "Hf0.5Zr0.5O2", "note": "A film that we count as having left this phase is 0.02 J/m² lower in r²SCAN+rVV10. Its faces have over 11 μC/cm² of uncancelled charge.", "r²SCAN+rVV10": 517.7, "r²SCAN": 473.1, "PBEsol": 443.1, "LDA": 470.9, "one-shot HSE06": 466.5}], "agreement": {"margin": 3.0, "all methods": {"on_each_member's_sign": {"agree": 3, "disagree": 0}, "on_each_pair's_order": {"agree": 3, "disagree": 0}}, "r²SCAN against r²SCAN+rVV10": {"on_each_member's_sign": {"agree": 3, "disagree": 0}, "on_each_pair's_order": {"agree": 3, "disagree": 0}, "mean_difference": -44.6, "mean_absolute_difference_as_percent_of_the_mean_size": 8.6, "mean_absolute_difference_in_changes_between_members_as_percent_of_their_mean_size": 6.3}, "PBEsol against r²SCAN+rVV10": {"on_each_member's_sign": {"agree": 3, "disagree": 0}, "on_each_pair's_order": {"agree": 3, "disagree": 0}, "mean_difference": -74.6, "mean_absolute_difference_as_percent_of_the_mean_size": 14.3, "mean_absolute_difference_in_changes_between_members_as_percent_of_their_mean_size": 28.7}, "LDA against r²SCAN+rVV10": {"on_each_member's_sign": {"agree": 3, "disagree": 0}, "on_each_pair's_order": {"agree": 3, "disagree": 0}, "mean_difference": -47.0, "mean_absolute_difference_as_percent_of_the_mean_size": 9.0, "mean_absolute_difference_in_changes_between_members_as_percent_of_their_mean_size": 25.5}, "one-shot HSE06 against r²SCAN+rVV10": {"on_each_member's_sign": {"agree": 3, "disagree": 0}, "on_each_pair's_order": {"agree": 3, "disagree": 0}, "mean_difference": -52.4, "mean_absolute_difference_as_percent_of_the_mean_size": 10.1, "mean_absolute_difference_in_changes_between_members_as_percent_of_their_mean_size": 37.4}}}, {"quantity": "the film's gap, in eV", "methods_and_checks": ["Single points, in VASP unless another code is named, on r²SCAN+rVV10 structures that the learned potential PET-MAD searched, at 0 K with static nuclei. One-shot HSE06 is HSE06's energy and levels on r²SCAN+rVV10's orbitals, without self-consistency. The crystals' ionisation energies in HSE06, one-shot or self-consistent, against 9 from photoemission on oxides and GaN: 7% off on average (our mark is 10%), and 3 are too large in size; the changes between them are 71% off (mark 50%), and 24 of 27 go the right way. This missed our marks. A search with twice the effort, from another seed, found a lower form, by over 0.02 J/m², in 3 of 34 films with an ending or moved ions that keep their phase. The largest gain was 0.09 J/m², or 8% of their mean surface energy. The records give the forms so found, but a film with no such start may have missed as much. One-shot gaps are wider than self-consistent ones by 10% in TiO2, 32% in CeO2, and within 5% of them in our other compounds that had both."], "members": [{"member": "HfO2", "note": "Its faces have over 11 μC/cm² of uncancelled charge.", "r²SCAN+rVV10": 1.56, "one-shot HSE06": 3.05}, {"member": "ZrO2", "note": "A film that we count as having left this phase is 0.07 J/m² lower in r²SCAN+rVV10. Its faces have over 11 μC/cm² of uncancelled charge.", "r²SCAN+rVV10": 1.91, "one-shot HSE06": 3.33}, {"member": "Hf0.5Zr0.5O2", "note": "A film that we count as having left this phase is 0.02 J/m² lower in r²SCAN+rVV10. Its faces have over 11 μC/cm² of uncancelled charge.", "r²SCAN+rVV10": 2.02, "one-shot HSE06": 3.48}], "agreement": {"margin": 0.05, "one-shot HSE06 against r²SCAN+rVV10": {"on_each_member's_sign": {"agree": 3, "disagree": 0}, "on_each_pair's_order": {"agree": 3, "disagree": 0}, "mean_difference": 1.46, "mean_absolute_difference_as_percent_of_the_mean_size": 79.6, "mean_absolute_difference_in_changes_between_members_as_percent_of_their_mean_size": 15.2}}}, {"quantity": "the energy of the change from the bare film, against free O2 at 0 K, in eV for each (O added as a peroxide)", "methods_and_checks": ["Single points, in VASP unless another code is named, on r²SCAN+rVV10 structures that the learned potential PET-MAD searched, at 0 K with static nuclei. One-shot HSE06 is HSE06's energy and levels on r²SCAN+rVV10's orbitals, without self-consistency. It hasn't been checked against measurements. A search with twice the effort, from another seed, found a lower form, by over 0.02 J/m², in 3 of 34 films with an ending or moved ions that keep their phase. The largest gain was 0.09 J/m², or 8% of their mean surface energy. The records give the forms so found, but a film with no such start may have missed as much."], "members": [{"member": "HfO2", "note": "Its faces have over 11 μC/cm² of uncancelled charge.", "r²SCAN+rVV10": 0.081, "r²SCAN": 0.184, "PBEsol": 0.068, "LDA": -0.227, "one-shot HSE06": 0.327}, {"member": "ZrO2", "note": "A film that we count as having left this phase is 0.07 J/m² lower in r²SCAN+rVV10. Its faces have over 11 μC/cm² of uncancelled charge.", "r²SCAN+rVV10": 0.093, "r²SCAN": 0.196, "PBEsol": 0.092, "LDA": -0.212, "one-shot HSE06": 0.359}, {"member": "Hf0.5Zr0.5O2", "note": "A film that we count as having left this phase is 0.02 J/m² lower in r²SCAN+rVV10. Its faces have over 11 μC/cm² of uncancelled charge.", "r²SCAN+rVV10": 0.081, "r²SCAN": 0.18, "PBEsol": 0.054, "LDA": -0.229, "one-shot HSE06": 0.334}], "agreement": {"margin": 0.03, "all methods": {"on_each_member's_sign": {"agree": 0, "disagree": 3}, "on_each_pair's_order": {"agree": 0, "disagree": 0, "too_close_to_tell": 3}}, "r²SCAN against r²SCAN+rVV10": {"on_each_member's_sign": {"agree": 3, "disagree": 0}, "on_each_pair's_order": {"agree": 0, "disagree": 0, "too_close_to_tell": 3}, "mean_difference": 0.102, "mean_absolute_difference_as_percent_of_the_mean_size": 119.6, "mean_absolute_difference_in_changes_between_members_as_percent_of_their_mean_size": null}, "PBEsol against r²SCAN+rVV10": {"on_each_member's_sign": {"agree": 3, "disagree": 0}, "on_each_pair's_order": {"agree": 0, "disagree": 0, "too_close_to_tell": 3}, "mean_difference": -0.0137, "mean_absolute_difference_as_percent_of_the_mean_size": 16.1, "mean_absolute_difference_in_changes_between_members_as_percent_of_their_mean_size": null}, "LDA against r²SCAN+rVV10": {"on_each_member's_sign": {"agree": 0, "disagree": 3}, "on_each_pair's_order": {"agree": 0, "disagree": 0, "too_close_to_tell": 3}, "mean_difference": -0.308, "mean_absolute_difference_as_percent_of_the_mean_size": 362.0, "mean_absolute_difference_in_changes_between_members_as_percent_of_their_mean_size": null}, "one-shot HSE06 against r²SCAN+rVV10": {"on_each_member's_sign": {"agree": 3, "disagree": 0}, "on_each_pair's_order": {"agree": 0, "disagree": 0, "too_close_to_tell": 3}, "mean_difference": 0.255, "mean_absolute_difference_as_percent_of_the_mean_size": 300.0, "mean_absolute_difference_in_changes_between_members_as_percent_of_their_mean_size": null}}}, {"quantity": "the vacuum's level beside the polarisation's negative face, over that beside its positive one, in eV", "methods_and_checks": ["Single points, in VASP unless another code is named, on r²SCAN+rVV10 structures that the learned potential PET-MAD searched, at 0 K with static nuclei. One-shot HSE06 is HSE06's energy and levels on r²SCAN+rVV10's orbitals, without self-consistency. It hasn't been checked against measurements. A search with twice the effort, from another seed, found a lower form, by over 0.02 J/m², in 3 of 34 films with an ending or moved ions that keep their phase. The largest gain was 0.09 J/m², or 8% of their mean surface energy. The records give the forms so found, but a film with no such start may have missed as much."], "members": [{"member": "HfO2", "note": "Its faces have over 11 μC/cm² of uncancelled charge.", "r²SCAN+rVV10": 2.51, "r²SCAN": 2.52, "PBEsol": 2.3, "LDA": 2.29}, {"member": "ZrO2", "note": "A film that we count as having left this phase is 0.07 J/m² lower in r²SCAN+rVV10. Its faces have over 11 μC/cm² of uncancelled charge.", "r²SCAN+rVV10": 1.73, "r²SCAN": 1.73, "PBEsol": 1.57, "LDA": 1.58}, {"member": "Hf0.5Zr0.5O2", "note": "A film that we count as having left this phase is 0.02 J/m² lower in r²SCAN+rVV10. Its faces have over 11 μC/cm² of uncancelled charge.", "r²SCAN+rVV10": 1.89, "r²SCAN": 1.89, "PBEsol": 1.72, "LDA": 1.73}], "agreement": {"margin": 0.05, "all methods": {"on_each_member's_sign": {"agree": 3, "disagree": 0}, "on_each_pair's_order": {"agree": 3, "disagree": 0}}, "r²SCAN against r²SCAN+rVV10": {"on_each_member's_sign": {"agree": 3, "disagree": 0}, "on_each_pair's_order": {"agree": 3, "disagree": 0}, "mean_difference": 0.00333, "mean_absolute_difference_as_percent_of_the_mean_size": 0.2, "mean_absolute_difference_in_changes_between_members_as_percent_of_their_mean_size": 1.3}, "PBEsol against r²SCAN+rVV10": {"on_each_member's_sign": {"agree": 3, "disagree": 0}, "on_each_pair's_order": {"agree": 3, "disagree": 0}, "mean_difference": -0.18, "mean_absolute_difference_as_percent_of_the_mean_size": 8.8, "mean_absolute_difference_in_changes_between_members_as_percent_of_their_mean_size": 6.4}, "LDA against r²SCAN+rVV10": {"on_each_member's_sign": {"agree": 3, "disagree": 0}, "on_each_pair's_order": {"agree": 3, "disagree": 0}, "mean_difference": -0.177, "mean_absolute_difference_as_percent_of_the_mean_size": 8.6, "mean_absolute_difference_in_changes_between_members_as_percent_of_their_mean_size": 9.0}}}, {"quantity": "the polar shift in the film's middle, as a percentage of the crystal's", "methods_and_checks": ["Single points, in VASP unless another code is named, on r²SCAN+rVV10 structures that the learned potential PET-MAD searched, at 0 K with static nuclei. One-shot HSE06 is HSE06's energy and levels on r²SCAN+rVV10's orbitals, without self-consistency. It hasn't been checked against measurements. A search with twice the effort, from another seed, found a lower form, by over 0.02 J/m², in 3 of 34 films with an ending or moved ions that keep their phase. The largest gain was 0.09 J/m², or 8% of their mean surface energy. The records give the forms so found, but a film with no such start may have missed as much."], "members": [{"member": "HfO2", "note": "Its faces have over 11 μC/cm² of uncancelled charge.", "r²SCAN+rVV10": 73.0}, {"member": "ZrO2", "note": "A film that we count as having left this phase is 0.07 J/m² lower in r²SCAN+rVV10. Its faces have over 11 μC/cm² of uncancelled charge.", "r²SCAN+rVV10": 69.0}, {"member": "Hf0.5Zr0.5O2", "note": "A film that we count as having left this phase is 0.02 J/m² lower in r²SCAN+rVV10. Its faces have over 11 μC/cm² of uncancelled charge.", "r²SCAN+rVV10": 75.0}]}]}